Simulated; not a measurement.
{"formula": "Zr2Ni3Ir3", "space_group": "Pmmm", "property": "Bader charges", "method": {"name": "r²SCAN, with Bader's analysis of the density", "program": "our DFT code", "known_error": "In our tests on over 100 crystals, our DFT code's and VASP's mean charges of an element differed by 0.01 e in the median, and by about 0.3 e at most, in perchlorates, where our DFT code's match a calculation with all the electrons."}, "notes": ["Sites are numbered by element in the order of the structure's list, and are given only where an element's atoms differ by 0.05 e or more.", "A Bader charge is not an oxidation state: in a salt it's usually smaller, and in an alloy it also counts how the atoms share the space.", "Our own script averages the atoms' charges, and gives any maximum of the density on a bond between two like atoms of a non-metal or metalloid to those atoms.", "Electrons between the atoms, as in an electride, count as an atom's unless the density has a maximum there.", "The values leave out spin–orbit coupling.", "The remaining notes are on the crystal's structure and ground state.", "r²SCAN can give a metal moments that are too large, or that the real one lacks, and can choose the wrong order."], "structure": {"cell": {"a": 3.893, "b": 3.88, "c": 7.598}, "sites": [["Zr", "2q", 0, 0, 0.247], ["Ni", "1b", 0.5, 0, 0], ["Ni", "2t", 0.5, 0.5, 0.247], ["Ir", "1d", 0.5, 0, 0.5], ["Ir", "1e", 0, 0.5, 0], ["Ir", "1g", 0, 0.5, 0.5]], "relaxed_in": "r²SCAN", "starting_structure": "a calculated one from the Alexandria database"}, "values": {"mean_charges_e": {"Zr": 1.75, "Ni": -0.19, "Ir": -0.98}, "charges_of_unlike_sites_e": {"Ni1": -0.27, "Ni2": -0.15, "Ir1": -0.88, "Ir2": -1.19, "Ir3": -0.86}, "mean_basin_volumes_Å3": {"Zr": 11.4, "Ni": 12.2, "Ir": 18.4}}, "ground_state": {"method": "r²SCAN", "program": "our DFT code", "energy_above_hull_meV_per_atom": 14, "magnetic_order": "ferromagnetic"}, "run_times": {"this_property": ["Our DFT code, r²SCAN single point with Bader charges (8 atoms, 800 k-points, spin-polarised): 42 s on 16 vCPUs (AMD EPYC)."]}}